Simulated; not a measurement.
{"formula": "La2SnSb4", "space_group": "P-4m2", "property": "Bader charges", "method": {"name": "r²SCAN+rVV10, with Bader's analysis of the density", "program": "our DFT code", "known_error": "In our tests on over 100 crystals, our DFT code's and VASP's mean charges of an element differed by 0.01 e in the median, and by about 0.3 e at most, in perchlorates, where our DFT code's match a calculation with all the electrons."}, "notes": ["Sites are numbered by element in the order of the structure's list, and are given only where an element's atoms differ by 0.05 e or more.", "A Bader charge is not an oxidation state: in a salt it's usually smaller, and in an alloy it also counts how the atoms share the space.", "Our own script averages the atoms' charges, and gives any maximum of the density on a bond between two like atoms of a non-metal or metalloid to those atoms.", "Electrons between the atoms, as in an electride, count as an atom's unless the density has a maximum there.", "The values leave out spin–orbit coupling."], "values": {"mean_charges_e": {"La": 1.49, "Sn": 0.2, "Sb": -0.79}, "charges_of_unlike_sites_e": {"Sb1": -0.61, "Sb2": -0.62, "Sb3": -0.98}, "mean_basin_volumes_Å3": {"La": 23.8, "Sn": 32.5, "Sb": 35.3}}, "structure": {"cell": {"a": 4.386, "c": 11.517}, "sites": [["La", "2g", 0, 0.5, 0.2805], ["Sn", "1a", 0, 0, 0], ["Sb", "1c", 0.5, 0.5, 0.5], ["Sb", "1d", 0, 0, 0.5], ["Sb", "2g", 0, 0.5, 0.8202]], "relaxed_in": "r²SCAN+rVV10", "starting_structure": "a calculated one from the Alexandria database"}, "ground_state": {"method": "r²SCAN+rVV10", "program": "our DFT code", "energy_above_hull_meV_per_atom": 65, "magnetic_order": "none"}, "run_times": {"this_property": ["Our DFT code, r²SCAN+rVV10 single point with Bader charges (7 atoms, 384 k-points): 17 s on 4 vCPUs (AMD EPYC)."]}}